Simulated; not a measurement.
{"material": "LuSi on 3C-SiC(110)", "family": "contacts to silicon carbide", "design": {"semiconductor": "3C-SiC", "face": "(110)", "contact": "LuSi"}, "name": "LuSi on 3C-SiC(110)", "semiconductor": "3C-SiC", "semiconductor_face": "(110)", "contact": "LuSi", "contact_structure": "CrB type", "contact_space_group": "Cmcm", "spin": "none, so any magnetic order is left out", "terminating_element": null, "segregated_element": null, "method": "Periodic cells of alternating semiconductor and contact, each with two interfaces and its own orientation of the contact, which takes the strain. The learned potential PET-MAD chose each cell's endings and arrangement. Our DFT code then relaxed all but the semiconductor's middle in r²SCAN (PAW, 480 eV). A barrier joins r²SCAN's Fermi level to the bulk's HSE06 band edges through the electrostatic potential in that middle, with spin–orbit coupling in the valence edge. It and the interface energy are means of the cell's two interfaces. The interface energy is against the bulk semiconductor and the strained contact, whose strain energy is the learned potential's, at the chemical potentials given, which are in the middle of any range that is left free, and against the pure element for any added atoms. That with no reservoir has each cell at the potentials that favour it least, of those that the two crystals allow. A relaxation has settled once its forces are under 0.12 eV/Å and the next step promises under 0.03 eV, or once they are under 0.35 eV/Å and two steps have gained under 0.03 eV.", "check_against_measurements": {"summary": "This method failed its comparison with measurements on such contacts. Against 8 published barriers of cleanly laid or reacted contacts on bare 6H-SiC, it was 0.39 eV off (root mean square), and 0.18 eV too high on average. Seven more, on oxygen-covered 3C-SiC, were 0.71 eV too low. Over all 15, the difference between two contacts was 0.51 eV off, which is worse than the 0.41 eV of predicting none, and had the right sign in only 12 of 23 pairs that differ by 0.2 eV or more. Most compounds, and interface energies, are unchecked. The calculated gaps are 0.11 to 0.14 eV under the measured ones in Hara's thesis (Kyoto University). So these values are this method's, and aren't known to be a real contact's.", "properties": {}}, "known_limit": "Where our DFT code holds a lanthanide's 4f shell in the core, it uses pslibrary's PAW files with an added f projector. That projector was set by agreement with VASP, so a repeat in VASP isn't wholly independent.", "notes": ["with one cell, the barrier is that of the arrangement found, and another search could give a different one", "the 4f electrons of Lu are held in the core, as for a trivalent atom", "every interface is clean and at 0 K; the search lets the outer 3 to 4 Å of each crystal mix, which for a reactive metal can take up most or all of the contact, as that may be only 11 Å thick", "the search is short and can miss the lowest arrangement, and the barriers have no image lowering or band bending", "the k-mesh is shifted to leave out the zone's centre, so states at a band's very edge aren't sampled; a negative barrier means that the Fermi level lies in the band, and its size is rough", "VASP supplied the band edges' small steps from the k-mesh to the true extrema, and the spin–orbit shift"], "electron_barrier_eV": 0.79, "hole_barrier_eV": 1.43, "hse06_band_gap_eV": 2.22, "interface_energy_J_per_m2": 2.13, "interface_energy_with_no_reservoir_J_per_m2": 2.41, "values_are": "means over the cells", "cells_without_a_result": 0, "barrier_standard_error_eV": 0.27, "barrier_standard_error_is": "from the 0.27 eV by which such a contact's cells usually scatter", "chemical_potentials_against_the_elements_eV": {"Si": -0.36, "C": -0.36, "Lu": -1.39}, "cells": [{"contact_face": "(110)", "contact_strains_percent": [0.5, -3.6], "area_angstrom2": 40.2, "formula": "C40Lu16Si52", "electron_barrier_eV": 0.79, "hole_barrier_eV": 1.43, "interface_energy_J_per_m2": 2.13, "k_mesh": [6, 4, 1], "largest_force_eV_per_angstrom": 0.05, "relaxation_settled": true, "thickest_mixed_layer_angstrom": 0.0, "contact_atoms": 28, "contact_atoms_over_3.6_angstrom_from_the_semiconductors": 20, "structure_from_the_learned_potential": {"lattice_angstrom": [[3.079, 4.354, 0.0], [-6.157, 4.354, 0.0], [0.93, 2.431, 34.741]], "species": ["Si", "Si", "Si", "Si", "Lu", "Lu", "Lu", "Lu", "C", "Si", "C", "Si", "Si", "C", "C", "Si", "Si", "C", "Si", "C", "Si", "C", "Si", "C", "Si", "C", "Si", "C", "Si", "C", "Si", "C", "Si", "C", "Si", "C", "Si", "C", "Si", "C", "Si", "C", "Si", "C", "Si", "C", "Si", "C", "Si", "C", "Si", "C", "Si", "C", "Si", "C", "Si", "C", "Si", "C", "Si", "C", "Si", "C", "Si", "C", "Si", "Si", "C", "C", "C", "Si", "Si", "C", "C", "Si", "C", "Si", "C", "Si", "C", "Si", "C", "Si", "Si", "C", "Si", "C", "Lu", "Lu", "Lu", "Lu", "Si", "Si", "Si", "Si", "Lu", "Lu", "Lu", "Lu", "Si", "Si", "Si", "Si", "Lu", "Lu", "Lu", "Lu"], "cartesian_positions_angstrom": [[-3.339, 2.827, -12.404], [-0.218, 0.636, -12.301], [0.44, 4.988, -11.754], [-2.578, 7.044, -11.631], [-1.039, 2.866, -10.758], [-4.01, 4.819, -10.593], [1.989, 4.125, -9.592], [-1.19, 5.951, -9.191], [-2.96, 3.556, -8.764], [1.11, 1.828, -8.504], [-0.021, 3.355, -8.454], [-1.583, 2.349, -8.282], [-3.056, 4.402, -7.035], [1.521, 5.44, -6.895], [-1.53, 5.455, -6.936], [-3.077, 8.673, -6.905], [-0.035, 4.376, -6.884], [-4.644, 5.402, -6.855], [-1.527, 6.521, -5.435], [-3.078, 3.28, -5.436], [-4.622, 6.522, -5.375], [-3.088, 7.593, -5.378], [-1.544, 2.198, -5.36], [0.007, 3.257, -5.377], [-3.079, 4.354, -3.848], [-1.539, 5.442, -3.848], [-6.157, 4.354, -3.848], [-4.618, 5.442, -3.848], [0.0, 4.354, -3.848], [-1.539, 1.088, -3.848], [-1.539, 6.531, -2.309], [-3.079, 3.265, -2.309], [-4.618, 6.531, -2.309], [-3.079, 7.619, -2.309], [-1.539, 2.177, -2.309], [0.0, 3.265, -2.309], [-3.079, 4.354, -0.77], [-1.539, 5.442, -0.77], [-6.157, 4.354, -0.77], [-4.618, 5.442, -0.77], [0.0, 4.354, -0.77], [-1.539, 1.088, -0.77], [-1.539, 6.531, 0.77], [-3.079, 3.265, 0.77], [-4.618, 6.531, 0.77], [-3.079, 7.619, 0.77], [-1.539, 2.177, 0.77], [0.0, 3.265, 0.77], [-3.079, 4.354, 2.309], [-1.539, 5.442, 2.309], [-6.157, 4.354, 2.309], [-4.618, 5.442, 2.309], [0.0, 4.354, 2.309], [-1.539, 1.088, 2.309], [-1.539, 6.531, 3.848], [-3.079, 3.265, 3.848], [-4.618, 6.531, 3.848], [-3.079, 7.619, 3.848], [-1.539, 2.177, 3.848], [0.0, 3.265, 3.848], [-3.079, 4.358, 5.384], [-1.539, 5.442, 5.384], [-6.156, 4.353, 5.398], [-4.616, 5.447, 5.403], [-0.0, 4.35, 5.386], [-1.542, 1.085, 5.386], [-1.544, 6.536, 6.92], [-1.541, 2.169, 6.926], [-0.004, 3.255, 6.92], [-3.078, 3.264, 6.918], [-3.075, 7.629, 6.943], [1.545, 2.179, 6.962], [-3.08, 4.371, 8.435], [-1.532, 5.436, 8.452], [1.528, 5.412, 8.459], [-0.008, 4.34, 8.45], [-4.614, 5.454, 8.532], [-6.144, 4.347, 8.529], [-0.026, 3.218, 9.933], [-1.572, 6.549, 9.967], [-3.093, 3.259, 9.968], [-1.538, 2.134, 9.988], [-3.066, 7.629, 10.024], [1.565, 2.222, 10.126], [-3.123, 4.524, 11.345], [-1.554, 5.521, 11.535], [-0.419, 3.997, 11.577], [-4.492, 5.724, 11.85], [-2.734, 8.143, 12.291], [-2.627, 1.946, 12.68], [0.621, 2.676, 13.684], [-2.562, 5.074, 13.809], [-0.965, 0.669, 14.734], [-4.111, 2.963, 14.812], [-0.232, 5.009, 15.352], [-3.362, 7.17, 15.435], [-1.743, 2.884, 16.426], [-4.846, 5.071, 16.52], [-1.724, 6.18, 17.532], [1.335, 4.013, 17.52], [-3.213, 4.067, 18.602], [-0.158, 1.909, 18.608], [-2.505, 1.815, 19.198], [-5.599, 3.999, 19.203], [-0.911, 4.06, 20.275], [-4.018, 6.24, 20.272], [-3.993, 3.01, 21.311], [-0.883, 0.832, 21.376]]}, "structure_relaxed_in_r2scan": {"lattice_angstrom": [[3.079, 4.354, 0.0], [-6.157, 4.354, 0.0], [0.974, 2.502, 35.047]], "species": ["Si", "Si", "Si", "Si", "Lu", "Lu", "Lu", "Lu", "C", "Si", "C", "Si", "Si", "C", "C", "Si", "Si", "C", "Si", "C", "Si", "C", "Si", "C", "Si", "C", "Si", "C", "Si", "C", "Si", "C", "Si", "C", "Si", "C", "Si", "C", "Si", "C", "Si", "C", "Si", "C", "Si", "C", "Si", "C", "Si", "C", "Si", "C", "Si", "C", "Si", "C", "Si", "C", "Si", "C", "Si", "C", "Si", "C", "Si", "C", "Si", "Si", "C", "C", "C", "Si", "Si", "C", "C", "Si", "C", "Si", "C", "Si", "C", "Si", "C", "Si", "Si", "C", "Si", "C", "Lu", "Lu", "Lu", "Lu", "Si", "Si", "Si", "Si", "Lu", "Lu", "Lu", "Lu", "Si", "Si", "Si", "Si", "Lu", "Lu", "Lu", "Lu"], "cartesian_positions_angstrom": [[-3.378, 2.798, -12.501], [-0.255, 0.608, -12.384], [0.428, 4.95, -11.81], [-2.616, 7.008, -11.678], [-1.107, 2.87, -10.776], [-4.015, 4.746, -10.592], [1.974, 4.16, -9.591], [-1.208, 5.95, -9.162], [-2.939, 3.57, -8.784], [1.163, 1.844, -8.501], [0.016, 3.373, -8.474], [-1.552, 2.354, -8.288], [-3.058, 4.4, -7.029], [1.533, 5.456, -6.895], [-1.525, 5.453, -6.93], [-3.078, 8.667, -6.905], [-0.02, 4.383, -6.887], [-4.642, 5.405, -6.859], [-1.531, 6.522, -5.426], [-3.08, 3.277, -5.435], [-4.619, 6.519, -5.371], [-3.089, 7.592, -5.375], [-1.54, 2.203, -5.358], [0.013, 3.261, -5.378], [-3.079, 4.354, -3.848], [-1.539, 5.442, -3.848], [-6.157, 4.354, -3.848], [-4.618, 5.442, -3.848], [0.0, 4.354, -3.848], [-1.539, 1.088, -3.848], [-1.539, 6.531, -2.309], [-3.079, 3.265, -2.309], [-4.618, 6.531, -2.309], [-3.079, 7.619, -2.309], [-1.539, 2.177, -2.309], [0.0, 3.265, -2.309], [-3.079, 4.354, -0.77], [-1.539, 5.442, -0.77], [-6.157, 4.354, -0.77], [-4.618, 5.442, -0.77], [0.0, 4.354, -0.77], [-1.539, 1.088, -0.77], [-1.539, 6.531, 0.77], [-3.079, 3.265, 0.77], [-4.618, 6.531, 0.77], [-3.079, 7.619, 0.77], [-1.539, 2.177, 0.77], [0.0, 3.265, 0.77], [-3.079, 4.354, 2.309], [-1.539, 5.442, 2.309], [-6.157, 4.354, 2.309], [-4.618, 5.442, 2.309], [0.0, 4.354, 2.309], [-1.539, 1.088, 2.309], [-1.539, 6.531, 3.848], [-3.079, 3.265, 3.848], [-4.618, 6.531, 3.848], [-3.079, 7.619, 3.848], [-1.539, 2.177, 3.848], [0.0, 3.265, 3.848], [-3.079, 4.358, 5.379], [-1.538, 5.442, 5.383], [-6.156, 4.352, 5.395], [-4.617, 5.444, 5.4], [0.0, 4.35, 5.382], [-1.542, 1.084, 5.384], [-1.542, 6.538, 6.914], [-1.541, 2.171, 6.92], [-0.004, 3.252, 6.91], [-3.078, 3.266, 6.913], [-3.076, 7.627, 6.935], [1.544, 2.179, 6.954], [-3.08, 4.377, 8.423], [-1.529, 5.437, 8.445], [1.525, 5.408, 8.446], [-0.006, 4.335, 8.437], [-4.616, 5.453, 8.523], [-6.148, 4.348, 8.51], [-0.028, 3.22, 9.924], [-1.566, 6.557, 9.955], [-3.09, 3.272, 9.958], [-1.541, 2.134, 9.968], [-3.064, 7.634, 10.014], [1.562, 2.225, 10.111], [-3.098, 4.526, 11.338], [-1.525, 5.538, 11.536], [-0.413, 3.98, 11.575], [-4.471, 5.744, 11.866], [-2.743, 8.139, 12.256], [-2.657, 1.954, 12.641], [0.65, 2.639, 13.672], [-2.594, 5.091, 13.798], [-0.993, 0.668, 14.738], [-4.101, 2.957, 14.834], [-0.253, 5.002, 15.394], [-3.373, 7.169, 15.495], [-1.753, 2.886, 16.525], [-4.858, 5.065, 16.59], [-1.712, 6.204, 17.607], [1.336, 4.039, 17.614], [-3.205, 4.1, 18.719], [-0.143, 1.938, 18.72], [-2.517, 1.816, 19.345], [-5.607, 4.003, 19.346], [-0.914, 4.071, 20.452], [-4.018, 6.253, 20.442], [-3.976, 3.04, 21.486], [-0.881, 0.869, 21.542]]}}], "notes_on_the_results": {"notes": ["the search could add or remove atoms at the chemical potentials given, as if from a reservoir, and the interface energy includes what that gained; had the two crystals been their only source, with pure elements left over, the same cells would give 2.41 J/m², or less if those elements reacted in turn"]}, "run_times": ["structure search with the learned potential PET-MAD (108 atoms): 454 s on 16 vCPUs (Intel Xeon).", "r²SCAN relaxation in our DFT code (108 atoms): 275 s on 16 vCPUs (Intel Xeon).", "r²SCAN single point in our DFT code (108 atoms): 259 s on 16 vCPUs (Intel Xeon)."]}